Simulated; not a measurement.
{"formula": "BiFeO3", "space_group": "R3c", "property": "the elastic constants, and the bulk, shear and Young's moduli", "method": {"name": "small strains, starting from the crystal as relaxed in LAK", "program": "VASP 6.6.1", "run_in": "LAK", "as_run": ["VASP strained the relaxed crystal, in LAK."], "by_quantity": ["bulk modulus: LAK, Hill's mean"], "in_general": "The cell is strained slightly along each independent direction, its atoms are relaxed, and the elastic constants are read from the stresses, in the ground state's own method and magnetic order. The moduli are Hill's means for a dense polycrystal at 0 K. They say how a perfect crystal gives at first, and nothing of when it yields or breaks. Our DFT code, VASP or ABINIT gives the forces and stresses, and our own scripts fit the constants to them. Outside our DFT code they also relax the atoms, and they correct VASP's stress for its cutoff."}, "notes": ["VASP strained the relaxed crystal, in LAK."], "caution": "Some of these results are doubtful; see the notes after them.", "values": {"bulk_modulus_in_GPa": 91, "shear_modulus_in_GPa": 30, "Young's_modulus_in_GPa": 81}, "structure": {"cell": {"a": 5.652, "c": 14.162}, "sites": [["Bi", "6a", 0, 0, 0], ["Fe", "6a", 0, 0, 0.2191], ["O", "18b", 0.1165, 0.3507, 0.2809]], "relaxed_in": "LAK", "starting_structure": "a measured one from the Crystallography Open Database"}, "notes_on_the_results": {"notes": ["Elastic constants in GPa (atoms relaxed under strains of about 1%, x along a and y in the plane of a and b): C₁₁ = 204, C₁₂ = 92.7, C₁₃ = 28.9, C₃₃ = 141, C₄₄ = 21.8, C₁₄ = 28.0.", "A polycrystal, by Hill's mean: bulk modulus 90.7 GPa, shear modulus 30.0 GPa, Young's modulus 81.1 GPa, Poisson's ratio 0.35. The crystal is so anisotropic that the mean is only a rough guide, since Reuss's and Voigt's bounds put the shear modulus between 13.5 and 46.5 GPa."]}, "run_times": {"this_calculation": ["The learned potential PET-OMat, finite-difference Hessian to precondition DFT's relaxation, 5 runs (10 atoms): 8 to 10 s each on 4 vCPUs (AMD EPYC), summing to 46 s.", "VASP, LAK relaxation in a fixed cell for the elastic constants, 5 runs (10 atoms, 5×5×5 k-mesh, spin-polarised): from 6.1 min (3 steps) to 17 min (5 steps) on 16 vCPUs, summing to 61 min.", "Together these used 16 vCPU-hours."]}}